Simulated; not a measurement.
{"formula": "Bi24O33(AsO4)2", "space_group": "P222", "property": "spin–orbit splittings at the band edges", "method": {"name": "r²SCAN with spin–orbit coupling", "program": "dft", "known_error": "In our tests on 11 semiconductors with no atom heavier than tellurium, r²SCAN's split-off energies were typically 5% under the measured ones (in Carrier and Wei, arXiv:cond-mat/0403409), while its gaps are usually too narrow, and its spin splittings have had only one test against measurement (Sakano et al., arXiv:1205.3005)."}, "notes": ["The bands, and so the gap, were made self-consistent with spin–orbit coupling, with no atom moved.", "But for a few atoms, the crystal's cell is nearly 2 copies of a smaller one. The smaller cell's bands and phonon branches are folded into this one's zone, so a gap may be direct, or a state or mode lie at Γ, only by that folding.", "Coordinates of k are in the reciprocal axes of the conventional cell.", "The remaining notes are on the crystal's structure and ground state.", "With spin–orbit coupling a gap in r²SCAN is usually too narrow, so it needn't be nearer the real one than the gap without."], "caution": "The crystal's structure or ground state is in some doubt; see the notes after the results.", "structure": {"cell": {"a": 10.276, "b": 10.271, "c": 10.32}, "sites": [["Bi", "4u", 0.0292, 0.3195, 0.8237], ["Bi", "4u", 0.1758, 0.0282, 0.6765], ["Bi", "4u", 0.1785, 0.3239, 0.4714], ["Bi", "4u", 0.322, 0.481, 0.1693], ["Bi", "4u", 0.3363, 0.1662, 0.9809], ["Bi", "4u", 0.4734, 0.1786, 0.3217], ["As", "1a", 0, 0, 0], ["As", "1h", 0.5, 0.5, 0.5], ["O", "1b", 0.5, 0, 0], ["O", "4u", 0.0082, 0.2561, 0.3656], ["O", "4u", 0.0937, 0.0948, 0.0977], ["O", "4u", 0.1339, 0.4915, 0.7582], ["O", "4u", 0.2031, 0.2003, 0.7959], ["O", "4u", 0.2448, 0.1353, 0.5074], ["O", "4u", 0.2631, 0.369, 0.0038], ["O", "4u", 0.2992, 0.3001, 0.2985], ["O", "4u", 0.3645, 0.0083, 0.2602], ["O", "4u", 0.4041, 0.403, 0.5934], ["O", "4u", 0.4963, 0.248, 0.8673]], "relaxed_in": "r²SCAN", "starting_structure": "a guess, made by putting other elements into another crystal's structure, and relaxing or resizing it with learned potentials"}, "values": {"r²SCAN_gap_without_the_coupling_eV": 2.12, "r²SCAN_gap_with_the_coupling_eV": 1.81, "valence_top_at": "zone-boundary point k = (0, 0.5, 0)", "conduction_bottom_at": "near k = (0, 0.33, 0)", "valence_spin_splitting_meV": 0, "valence_spin_splitting_coefficient_α_eV_Å": "under 0.05", "conduction_spin_splitting_meV": 100, "conduction_spin_splitting_coefficient_α_eV_Å": 0.55}, "ground_state": {"method": "r²SCAN", "program": "dft", "energy_above_hull_meV_per_atom": 3, "magnetic_order": "none"}, "notes_on_the_results": {"notes": ["Without the coupling, neither edge is a threefold level that lies clear of the other bands, so no split-off energy is given.", "Spins at the valence edge: the band's two branches lie within 1 meV of each other. Near the zone-boundary point k = (0, 0.5, 0) they have no splitting that is linear in k, or one with a coefficient under 0.05 eV Å. The fit gives about 0.021, which is too small to be resolved here.", "Spins at the conduction edge: the band's two branches lie 100 meV apart. The edge lies 0.102 Å⁻¹ from the zone-boundary point k = (0, 0.5, 0), where time reversal makes them meet, and 27 meV lower than the band there. Near that point they part by 2αk, with a linear coefficient α of 0.55 eV Å along [0 1 0], 0.22 along [1 0 0], and 0.12 at right angles to both. The spins keep mostly to one axis, along [0 1 0]. Their component along it makes up 96% of their squared length, with each direction of k weighted by its splitting squared. But the spin–orbit field that splits the branches keeps less to one axis than the spins do, since they follow it more fully along some axes than along others. The field's share, which is the largest α² over the sum of α² along α's three principal axes, is 83%, and counts as the overall share. Rashba's pattern makes up 0% of the spins' squared length, with the same weights.", "The remaining notes are on the crystal's structure and ground state.", "The ground state's band edges weren't searched for again with spin–orbit coupling, so its gap with that may be too wide.", "Without spin–orbit coupling, a wide gap in r²SCAN of an oxide of Bi is typically within about 10% of the measured edge of absorption."]}, "run_times": {"this_property": ["r²SCAN+SOC single point with band energies (67 atoms, 3×3×3 k-mesh, with a search for the band edges over many further k-points): 13 min on 16 vCPUs (AMD EPYC)."]}}